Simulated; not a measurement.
{"formula": "C12H13O9Rb", "space_group": "P-1", "property": "one free layer's structure and bands, and the energy to peel it off the crystal", "method": {"name": "r²SCAN+rVV10, with HSE06 for the gap that is marked so", "program": "dft", "known_error": "In our tests its exfoliation energies lay within the wide scatter of measurements for three crystals and 35% under the one measurement for a fourth, the gaps of 11 monolayers were on average a fifth narrower than tunnelling spectra give on a substrate (which itself narrows them), and the ionisation energies of three dichalcogenides were within 0.15 eV of the usual values on a substrate, so that with the narrow gaps their affinities came out 0.4 to 0.6 eV too large, while wide-gap BN's ionisation energy was 1.5 eV too small. Those tests were all without HSE06."}, "notes": ["Energies are for each Å² that the layer has in the crystal.", "The layers touch through hydrogen atoms and may be held by hydrogen bonds, which hold none of the crystals in our tests.", "Here k is in the reciprocal vectors of the layer's cell.", "The layer's values leave out spin–orbit coupling.", "The shortest contact between the crystal's layers is H–O.", "The layer was relaxed with about 14 Å of vacuum between its images, keeping its symmetry, and wasn't tested for distortions or unstable vibrations. Its cell is converged to about 0.3% by its stress, with any steps made between relaxations in fixed cells.", "The space group and the ground state are the bulk crystal's, as are the sizes of the errors in the later notes, though their warnings about the method hold for the layer too.", "The remaining notes are on the crystal's structure and ground state.", "The gap in r²SCAN+rVV10 is typically 20 to 30% too narrow, by our tests."], "caution": "Some of these results are doubtful; see the notes after them.", "values": {"exfoliation_energy_meV_per_Å2": 27.2, "exfoliation_energy_meV_per_atom": 32, "layer_band_gap_eV": 4.5, "layer_gap_is_direct": null, "layer_least_direct_gap_eV": 4.52, "layer_least_direct_gap_at": "Γ", "layer_band_gap_hse06_eV": 5.5, "layer_ionisation_energy_eV": 5.65, "layer_electron_affinity_eV": 1.16, "layer_magnetic_order": "none", "layer_thickness_between_outermost_nuclei_Å": 11.94, "layer_strain_when_freed_percent": {"least": -3.2, "greatest": 0.1}, "layer_spacing_in_the_crystal_Å": 7.83, "shortest_contact_between_layers_Å": 1.54}, "structure": {"free_layer": {"layer_group_in_its_standard_setting": "p-1", "cell": {"a": 9.362, "b": 9.605, "gamma": 118.68}, "columns": ["element", "x", "y", "height_Å"], "atoms": [["Rb", 0.2938, 0.0257, -1.433], ["Rb", 0.7062, 0.9743, 1.433], ["H", 0.516, 0.2274, -5.968], ["H", 0.8395, 0.4815, -4.243], ["H", 0.6432, 0.5891, -4.033], ["H", 0.9367, 0.7303, -3.32], ["H", 0.717, 0.0117, -2.744], ["H", 0.9253, 0.4139, -2.363], ["H", 0.4371, 0.4723, -2.207], ["H", 0.467, 0.7731, -2.038], ["H", 0.0173, 0.6629, -1.403], ["H", 0.9629, 0.1055, -1.234], ["H", 0.3833, 0.7848, -0.755], ["H", 0.8119, 0.43, -0.114], ["H", 0.5289, 0.3897, -0.111], ["H", 0.4711, 0.6103, 0.111], ["H", 0.1881, 0.57, 0.114], ["H", 0.6167, 0.2152, 0.755], ["H", 0.0371, 0.8945, 1.234], ["H", 0.9827, 0.3371, 1.403], ["H", 0.533, 0.2269, 2.038], ["H", 0.5629, 0.5277, 2.207], ["H", 0.0747, 0.5861, 2.363], ["H", 0.283, 0.9883, 2.744], ["H", 0.0633, 0.2697, 3.32], ["H", 0.3568, 0.4109, 4.033], ["H", 0.1605, 0.5185, 4.243], ["H", 0.484, 0.7726, 5.968], ["C", 0.599, 0.2939, -4.25], ["C", 0.7392, 0.4269, -3.533], ["C", 0.6847, 0.5531, -3.145], ["C", 0.8387, 0.6964, -2.585], ["C", 0.8251, 0.8473, -2.389], ["C", 0.7961, 0.3783, -2.236], ["C", 0.5571, 0.4835, -2.082], ["C", 0.7165, 0.2008, -2.001], ["C", 0.8943, 0.6468, -1.28], ["C", 0.7768, 0.4676, -1.029], ["C", 0.6051, 0.4392, -0.983], ["C", 0.8946, 0.7426, -0.076], ["C", 0.1054, 0.2574, 0.076], ["C", 0.3949, 0.5608, 0.983], ["C", 0.2232, 0.5324, 1.029], ["C", 0.1057, 0.3532, 1.28], ["C", 0.2835, 0.7992, 2.001], ["C", 0.4429, 0.5165, 2.082], ["C", 0.2039, 0.6217, 2.236], ["C", 0.1749, 0.1527, 2.389], ["C", 0.1613, 0.3036, 2.585], ["C", 0.3153, 0.4469, 3.145], ["C", 0.2608, 0.5731, 3.533], ["C", 0.401, 0.7061, 4.25], ["O", 0.6137, 0.3133, -5.586], ["O", 0.4807, 0.1855, -3.74], ["O", 0.7515, 0.1295, -2.955], ["O", 0.6924, 0.8464, -2.614], ["O", 0.956, 0.9665, -2.031], ["O", 0.3637, 0.7584, -1.697], ["O", 0.6351, 0.1343, -1.008], ["O", 0.9624, 0.183, -0.525], ["O", 0.2256, 0.2512, -0.307], ["O", 0.7744, 0.7488, 0.307], ["O", 0.0376, 0.8169, 0.525], ["O", 0.3649, 0.8657, 1.008], ["O", 0.6363, 0.2416, 1.697], ["O", 0.044, 0.0335, 2.031], ["O", 0.3076, 0.1536, 2.614], ["O", 0.2485, 0.8705, 2.955], ["O", 0.5193, 0.8145, 3.74], ["O", 0.3863, 0.6867, 5.586]], "relaxed_in": "r²SCAN+rVV10"}, "bulk_crystal": {"cell": {"a": 8.076, "b": 9.593, "c": 9.591, "alpha": 117.82, "beta": 93.9, "gamma": 100.11}, "sites": [["Rb", "2i", 0.2097, 0.0616, 0.3178], ["H", "2i", 0.0003, 0.435, 0.8111], ["H", "2i", 0.0033, 0.3975, 0.5342], ["H", "2i", 0.0884, 0.8215, 0.4259], ["H", "2i", 0.1575, 0.1378, 0.989], ["H", "2i", 0.1721, 0.6961, 0.035], ["H", "2i", 0.2489, 0.8461, 0.5466], ["H", "2i", 0.2647, 0.6681, 0.3225], ["H", "2i", 0.2763, 0.5329, 0.4896], ["H", "2i", 0.2813, 0.4715, 0.9642], ["H", "2i", 0.3397, 0.0866, 0.7716], ["H", "2i", 0.4196, 0.8125, 0.9961], ["H", "2i", 0.5089, 0.6954, 0.7262], ["H", "2i", 0.4758, 0.4037, 0.074], ["C", "2i", 0.0067, 0.7501, 0.8951], ["C", "2i", 0.114, 0.4691, 0.627], ["C", "2i", 0.118, 0.4958, 0.7938], ["C", "2i", 0.1561, 0.6809, 0.9142], ["C", "2i", 0.2385, 0.2538, 0.753], ["C", "2i", 0.2575, 0.5415, 0.6036], ["C", "2i", 0.2686, 0.4364, 0.8371], ["C", "2i", 0.3091, 0.914, 0.8752], ["C", "2i", 0.3257, 0.7643, 0.8872], ["C", "2i", 0.3937, 0.6365, 0.7487], ["C", "2i", 0.4381, 0.5216, 0.8118], ["C", "2i", 0.4708, 0.5962, 0.3025], ["O", "2i", 0.0418, 0.2462, 0.2258], ["O", "2i", 0.0659, 0.1937, 0.9756], ["O", "2i", 0.1133, 0.1582, 0.6525], ["O", "2i", 0.21, 0.823, 0.4375], ["O", "2i", 0.2709, 0.0242, 0.9972], ["O", "2i", 0.3105, 0.5754, 0.2417], ["O", "2i", 0.3385, 0.9238, 0.7517], ["O", "2i", 0.362, 0.2094, 0.8059], ["O", "2i", 0.4641, 0.3, 0.5611]], "relaxed_in": "r²SCAN+rVV10", "starting_structure": "a measured one from the Crystallography Open Database"}}, "ground_state": {"method": "r²SCAN+rVV10", "program": "dft", "energy_above_hull_meV_per_atom": 152, "magnetic_order": "none"}, "notes_on_the_results": {"notes": ["The layer changes its shape when it's freed, with atoms moving by up to 0.9 Å.", "The crystal's layers may have a better stacking, from which peeling would take more, but the search for it didn't settle.", "The layer's gap comes out indirect, with its valence top at Γ and its conduction bottom at k = (0, 0.5), but by under 0.1 eV, too little for the method to settle.", "In HSE06, by the DFT code, at the same positions and without spin–orbit coupling, the layer's gap is 5.50 eV, direct or nearly so. The crystal's gap in HSE06 is 5.52 eV."]}, "run_times": {"this_property": ["r²SCAN+rVV10 single point, 13 runs (70 atoms): from 13 s (36 k-points) to 20 s (9 k-points, cell with vacuum) on 16 vCPUs (AMD EPYC), summing to 3.5 min.", "r²SCAN+rVV10 relaxation in a fixed cell, 7 runs (70 atoms, 9 k-points, cell with vacuum): from 43 s (12 steps) to 88 s (19 steps) on 16 vCPUs (AMD EPYC), summing to 7.7 min.", "r²SCAN+rVV10 single point with band energies, 2 runs (70 atoms, 9 k-points, cell with vacuum): 43 s (bands at 28 k-points) and 75 s (bands at 55 k-points) on 16 vCPUs (AMD EPYC).", "HSE06 single point with band energies (70 atoms, 4 k-points, bands at 2 k-points, cell with vacuum): 43 s on 32 vCPUs (AMD EPYC).", "HSE06 single point with band energies (70 atoms, 8 k-points, bands at 4 k-points): 32 s on 16 vCPUs (AMD EPYC).", "Together these used 4.0 vCPU-hours."]}}